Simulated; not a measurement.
{"step": "SiCl2CH3* → SiClCH3* + Cl*", "face": "Co(0001)", "about": "Part of a network of reactions for the thermal atomic layer deposition of Co on itself. The slab was cut from the crystal at rev-vdW-DF2's lattice (a = 2.478, c = 4.003 Å), and is 6.0 Å thick, with its lowest 50% of atoms held. It's a magnet in rev-vdW-DF2, with up to 1.7 μB on an atom, and the learned potentials that proposed its structures take no spin. In rev-vdW-DF2's tests of this slab with Cl, CO and an adatom, a finer k-mesh than the energies' moved an energy of adsorption by up to 0.02 eV (1.2%), a wider cell (where the site was the same) by 0.01 eV (0.7%), and more held layers by 0.02 eV (0.9%), where the percentages are of those energies' mean size. r²SCAN+rVV10 makes the clean slab a stronger magnet than rev-vdW-DF2 does (1.80 μB an atom against 1.67), and can stand apart on it: counted from CH₄ and H₂, it puts a C atom 0.67 eV higher, against at most 0.13 on the pure metals without spin.", "method": "Plane-wave PAW DFT in our DFT code. rev-vdW-DF2 made the structures and vibrations, from starts that learned potentials proposed, and r²SCAN+rVV10, optB88-vdW and RPBE are single points on those structures. optB88-vdW is close kin to rev-vdW-DF2, so their agreement shows little, and RPBE has no dispersion, so it binds large fragments too weakly. A star marks what is adsorbed. Each fragment is alone in its cell on a clean face, where a film that grows is crowded and rough. Energies are electronic, with no zero-point energy unless they say so. The slab is Co64, with its lowest 32 atoms held, in a cell of 0.85 nm² by 22.5 Å, with a dipole correction. Its k-mesh is 2×2 shifted for structures and 3×3 shifted for energies, which are extrapolated from a Gaussian smearing of 0.2 eV. Each energy had a search for lower electronic states. rev-vdW-DF2's also tested for a magnet, and the other methods have spin only where it found one. Wavenumbers are with the slab held still, so by the reduced mass the stretch of a bond to one of its atoms is too low, by up to about half where that atom is much the lighter. Reactants and products are each at their lowest found, and apart, from runs that aren't among those timed here. Atoms count as bonded within 1.22 times the sum of their covalent radii plus 0.1 Å, and hollows of different stacking aren't told apart.", "search": "The learned potential PET-MAD began 18 scans and 40 guesses with the bonds half made, and refined the lowest, which it also tried at 24 other places. Another learned potential climbed from 32 copies of the lowest tops. DFT tried 2 of the lowest paths, and a lower one may exist. Moves between sites and conformers are taken to be faster than the step. One calculator jumped between all these structures, which is the likely cause of any warning on its trajectory's energy.", "known_errors": ["Against 15 barriers of small molecules on Ru, Rh, Ir and NiAl, derived from measurements (three are those of functionals that match molecular beams, one of them RPBE), the mean absolute error was 0.41 eV (46% of the mean size) in rev-vdW-DF2, 0.50 (55%) in r²SCAN+rVV10, 0.35 (39%) in optB88-vdW and 0.16 (18%) in RPBE. On average rev-vdW-DF2 put the 7 from the gas 0.56 eV (77%) too low, the 5 splittings on the surface 0.29 eV (31%) too low and the 3 recombinations 0.28 eV (22%) too high. In rev-vdW-DF2, 29 differences between them of over 0.2 eV (0.87 on average) were 58% off, and 86% had the right sign. So rev-vdW-DF2 missed our pass mark (0.2 eV and 25%, with differences under 50% off and 85% right in sign). RPBE met it. Trends between faces are barely tested. No measured case had a halogen, a precursor or a large ligand, or was on Mo or a silicide.", "A random 162 steps were searched again on PET-MAD alone, about three times as hard and from another seed. In rev-vdW-DF2 its top was over 0.1 eV lower (about 14% of a typical barrier) in 24, and that much higher in 11. Only 10 of the lower ones were converged saddles that lead to the products, and those were at most 0.5 eV lower.", "As a test of the program alone, VASP made r²SCAN+rVV10 single points on the same structures for 1099 steps of smaller fragments without spin. Its barriers differed from our DFT code's by a mean 0.004 eV (0.6% of their mean size), and by at most 0.03."], "outcome": "The top is a saddle that was converged on DFT's forces, with a negative curvature along its mode. DFT relaxations from its two sides gave the structures before and after it. Those could stop at 0.05 eV/Å, so either may be a shelf and no true minimum.", "top_above_the_reactants_eV": {"rev-vdW-DF2": 0.04, "r²SCAN+rVV10": 0.0, "optB88-vdW": 0.06, "RPBE": 0.08, "range": "0.08 eV, of values near zero (0.06 eV without RPBE)"}, "reaction_energy_eV": {"rev-vdW-DF2": -0.52, "r²SCAN+rVV10": -0.57, "optB88-vdW": -0.46, "RPBE": -0.42, "range": "0.15 eV, 30% of their mean size (0.11 eV without RPBE)", "signs": "agree"}, "rates": {"about": "By transition-state theory, at kT/h over the highest in free energy of the top and the two sides, with no tunnelling, diffusion or count of equivalent paths. Where two fragments meet, a constant is per site, and is to be multiplied by both coverages. The adsorbate's atoms vibrate harmonically on a rigid slab, with imaginary modes and those under 50 cm⁻¹ raised to that, which understates the entropy of what is loosely bound.", "°C": [200, 300, 400], "forward": {"rev-vdW-DF2_zero_point_change_to_the_top_eV": -0.01, "rev-vdW-DF2_prefactor_over_the_top_at_300_°C_per_s": "1.9e+12", "log10_rate_constant_per_s": {"rev-vdW-DF2": [12.0, 12.0, 12.1], "r²SCAN+rVV10": [12.4, 12.4, 12.4], "optB88-vdW": [11.8, 11.9, 11.9], "RPBE": [11.5, 11.6, 11.7], "range": [0.9, 0.8, 0.7], "range_without_RPBE": [0.6, 0.5, 0.5]}}, "backward": {"rev-vdW-DF2_zero_point_change_to_the_top_eV": 0.0, "rev-vdW-DF2_prefactor_over_the_top_at_300_°C_per_s": "2.1e+12", "log10_rate_constant_per_s": {"rev-vdW-DF2": [6.4, 7.4, 8.2], "r²SCAN+rVV10": [6.2, 7.3, 8.0], "optB88-vdW": [6.8, 7.7, 8.4], "RPBE": [6.9, 7.8, 8.5], "range": [0.7, 0.5, 0.5], "range_without_RPBE": [0.6, 0.4, 0.4]}}}, "in_rev-vdW-DF2": {"apart": {"SiCl2CH3*": "Si to 3 Co; Cl to 1 Co (×2)", "SiClCH3*": "Si to 3 Co; Cl to 1 Co", "Cl*": "Cl to 3 Co"}, "along_the_path": {"before": {"eV_against_the_top_on_the_structures_mesh": -0.03, "parting_Si5–Cl7_Å": 2.21, "bonded": "Si to 3 Co; Cl to 1 Co (×2)"}, "top": {"eV_against_the_top_on_the_structures_mesh": 0.0, "parting_Si5–Cl7_Å": 2.34, "bonded": "Si to 3 Co; Cl to 1 Co (×2)"}, "after": {"eV_against_the_top_on_the_structures_mesh": -0.39, "parting_Si5–Cl7_Å": 3.19, "bonded": "Si to 3 Co; Cl to 1 Co; Cl to 3 Co"}}, "at_the_top": {"bonds_to_the_slab_Å": {"Si5–Co(s)": [2.21, 2.46, 2.68], "Cl6–Co(s)": [2.51], "Cl7–Co(s)": [2.39]}, "own_bonds_Å": {"C1–H2": 1.1, "C1–H3": 1.1, "C1–H4": 1.1, "C1–Si5": 1.88, "Si5–Cl6": 2.19, "Si5–Cl7": 2.34}, "bader_charge_e": -0.2, "bader_charges_e": {"C1": -0.7, "H2": 0.04, "H3": 0.03, "H4": 0.03, "Si5": 1.7, "Cl6": -0.69, "Cl7": -0.62}, "work_function_eV": {"clean": 5.21, "with_it": 4.73}, "d_band_centre_of_the_bonded_atoms_when_clean_eV": -1.39, "moment_of_the_cell_μB": {"clean": 106.89, "with_it": 105.93}, "largest_move_of_a_slab_atom_Å": 0.08, "wavenumbers_cm-1": "44i 32 45 106 118 142 163 165 197 250 289 368 681 764 772 1220 1389 1393 2941 3025 3036", "structure_Å": "C1 0.00 0.00 3.50; H2 0.55 -0.33 4.39; H3 -0.91 -0.60 3.38; H4 -0.29 1.06 3.60; Si5 1.04 -0.18 1.95; Cl6 2.96 0.67 2.58; Cl7 1.66 -2.40 2.33; Co(s) 1.54 -1.67 0.06; Co(s) 0.28 0.52 -0.01; Co(s) 2.81 0.54 0.07"}}, "run_times": ["a search for a fragment's poses with the learned potential PET-MAD (71 atoms): 759 s on 16 vCPUs (Intel Xeon).", "a search for a step's saddles with the learned potential PET-MAD (71 atoms): 957 s on 16 vCPUs (AMD EPYC).", "rev-vdW-DF2 search for a saddle and its ends in our DFT code, with the learned potential PET-MAD choosing the steps, 2 runs (71 atoms): 957 to 1,561 s each on 16 vCPUs (Intel Xeon).", "rev-vdW-DF2 relaxation of a slab in our DFT code (64 atoms): 82 s on 16 vCPUs (Intel Xeon).", "rev-vdW-DF2 single point on a slab in our DFT code, with a search for lower electronic states, 3 runs (64 to 71 atoms): 138 to 395 s each on 16 vCPUs (Intel Xeon).", "r²SCAN+rVV10 single point on a slab in our DFT code, with a search for lower electronic states, 2 runs (64 to 71 atoms): 241 to 348 s each on 16 vCPUs (AMD EPYC, Intel Xeon).", "optB88-vdW single point on a slab in our DFT code, with a search for lower electronic states, 2 runs (64 to 71 atoms): 141 to 277 s each on 16 vCPUs (AMD EPYC, Intel Xeon).", "RPBE single point on a slab in our DFT code, with a search for lower electronic states, 2 runs (64 to 71 atoms): 124 to 148 s each on 16 vCPUs (AMD EPYC).", "searches for saddles and their ends with a learned potential, and not DFT (71 atoms): 6 s on one shared H100.", "rev-vdW-DF2 force constants of an adsorbate by finite differences in our DFT code, 2 runs (71 atoms): 261 to 1,427 s each on 16 vCPUs (AMD EPYC, Intel Xeon)."]}